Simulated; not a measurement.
{"formula": "MnZr2Se4", "space_group": "C2/m", "property": "Bader charges", "method": {"name": "r²SCAN, with Bader's analysis of the density", "program": "our DFT code", "known_error": "In our tests on over 100 crystals, our DFT code's and VASP's mean charges of an element differed by 0.01 e in the median, and by about 0.3 e at most, in perchlorates, where our DFT code's match a calculation with all the electrons."}, "notes": ["Sites are numbered by element in the order of the structure's list, and are given only where an element's atoms differ by 0.05 e or more.", "A Bader charge is not an oxidation state: in a salt it's usually smaller, and in an alloy it also counts how the atoms share the space.", "Our own script averages the atoms' charges, and gives any maximum of the density on a bond between two like atoms of a non-metal or metalloid to those atoms.", "Electrons between the atoms, as in an electride, count as an atom's unless the density has a maximum there.", "The remaining notes are on the crystal's structure and ground state.", "Without a U, r²SCAN can turn an insulating sulfide or selenide with moments into a metal, as r²SCAN did GaV₄S₈ in our tests, though most such metals had no gap in HSE06 either.", "r²SCAN can give a metal moments that are too large, or that the real one lacks, and can choose the wrong order."], "structure": {"cell": {"a": 14.277, "b": 3.759, "c": 6.527, "beta": 117}, "sites": [["Mn", "2a", 0, 0, 0], ["Zr", "4i", 0.2517, 0, 0.2373], ["Se", "4i", 0.1175, 0, 0.7833], ["Se", "4i", 0.3765, 0, 0.7083]], "relaxed_in": "r²SCAN", "starting_structure": "a calculated one from the Alexandria database"}, "values": {"mean_charges_e": {"Mn": 1.08, "Zr": 1.8, "Se": -1.17}, "charges_of_unlike_sites_e": {"Se1": -1.14, "Se2": -1.2}, "mean_basin_volumes_Å3": {"Mn": 12.2, "Zr": 14.2, "Se": 28.9}}, "ground_state": {"method": "r²SCAN", "program": "our DFT code", "energy_above_hull_meV_per_atom": 11, "magnetic_order": "antiferromagnetic"}, "run_times": {"this_property": ["Our DFT code, r²SCAN single point with Bader charges (14 atoms, 384 k-points, spin-polarised): 72 s on 16 vCPUs (AMD EPYC)."]}}